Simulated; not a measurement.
{"formula": "GaAl7N8", "space_group": "Cm", "property": "barrier to an ion's migration", "of": {"ion": "Al", "charge": 3, "mechanism": "vacancy", "path": "the easiest"}, "method": {"name": "r²SCAN in a supercell, on paths from nudged elastic bands in the learned potential PET-MAD", "program": "The DFT code, with UPET 0.3.1 and ASE 3.30 for the paths"}, "notes": ["The barrier is the least energy, above the lowest form of one isolated vacancy, at which the hops that were found join into an endless path. The energy to make the vacancy, its binding to other defects, and zero-point motion are left out.", "The supercell has 64 atoms and repeats every 9.6 Å, with the crystal's lattice held. The vacancy is made by removing Al³⁺, against a uniform background charge, so no polaron goes with it. A real vacancy may take a lower charge than that.", "The potential's own values and the size corrections come from structures that the learned potential PET-MAD relaxed and DFT didn't. The potential was trained on r²SCAN, and has no notion of charge.", "Each energy has its own size correction, for the strain between the defect and its periodic copies, which the potential finds in a cell of 320 atoms. By a sum over point charges, the charge's interaction with its copies makes the barrier too high by about 1.5 eV divided by the static permittivity, which wasn't calculated.", "An element's sites are numbered in the order in which the structure lists them.", "Fixed settings of the search for hops, unless a run says otherwise: BFGS relaxes the defect's forms to 0.015 eV/Å or for 150 steps, whichever comes first. A band starts with 5 to 9 images between its ends, and has springs of 1 eV/Å² and the improved tangent. FIRE moves it to 0.3 eV/Å or for 25 steps, and then, with its top image climbing and looser limits for the others, to 0.04 eV/Å or for 80 steps. A band that passes a resting place is split there. A top image that hasn't settled is then moved on its own, by BFGS. A hop is given up if its ends relax to other places, if over 0.12 eV/Å is left on its top image, or if an atom jumps over 2.2 Å between images. In a larger cell BFGS relaxes each form and saddle to 0.01 eV/Å or for 110 steps, with a saddle kept from moving along its band. Any band still running 120 minutes into the search is stopped, and so is any relaxation at 180 minutes.", "Fixed settings of DFT's correction of a hop: it takes up to 10 quasi-Newton steps, which start from the potential's force constants and move no atom over 0.2 Å. They end once the next is predicted to change the energy by under 0.02 eV, or 0.06 after the last that is allowed, and that change is added. A saddle whose first forces reach 0.15 eV/Å (rms) is also tested by a step off it, if any step is left.", "The remaining notes are on the crystal's structure and ground state.", "The gap in r²SCAN is typically 20 to 30% too narrow, by our tests."], "caution": "Some of these results are doubtful; see the notes after them.", "structure": {"cell": {"a": 10.018, "b": 6.231, "c": 7.364, "beta": 132.88}, "sites": [["Ga", "2a", 0, 0, 0], ["Al", "2a", 0.0854, 0, 0.6667], ["Al", "2a", 0.5012, 0, 0.0005], ["Al", "2a", 0.5827, 0, 0.666], ["Al", "4b", 0.2511, 0.2502, 0.5007], ["Al", "4b", 0.3348, 0.2494, 0.1681], ["N", "2a", 0.3109, 0, 0.0007], ["N", "2a", 0.3929, 0, 0.6667], ["N", "2a", 0.8053, 0, 1], ["N", "2a", 0.8928, 0, 0.6602], ["N", "4b", 0.0613, 0.2506, 0.5007], ["N", "4b", 0.1471, 0.2547, 0.1709]], "relaxed_in": "r²SCAN", "starting_structure": "an ordered model of a disordered alloy, made by putting other elements into a structure from the Materials Project or the Crystallography Open Database and relaxing it with the learned potential PET-OMat"}, "values": {"barrier_eV": 2.12, "path_crosses_the_crystal": "along b", "hops_calculated_in_DFT": [{"between": "Al5 and Al1", "length_Å": 3.11, "direction": "along ⟨112⟩", "saddle_above_the_lowest_form_eV": 1.95}, {"between": "Al2 and Al4", "length_Å": 3.12, "direction": "along ⟨112⟩", "saddle_above_the_lowest_form_eV": 2.09}, {"between": "Al5 and Al5", "length_Å": 3.12, "direction": "along b", "saddle_above_the_lowest_form_eV": 2.1}, {"between": "Al4 and Al4", "length_Å": 3.11, "direction": "along b", "saddle_above_the_lowest_form_eV": 2.12}, {"between": "Al3 and Al1", "length_Å": 3.12, "direction": "along b", "saddle_above_the_lowest_form_eV": 2.12}, {"between": "Al5 and Al1", "length_Å": 3.12, "direction": "along ⟨112⟩", "saddle_above_the_lowest_form_eV": 2.16}, {"between": "Al3 and Al5", "length_Å": 3.13, "direction": "along ⟨112⟩", "saddle_above_the_lowest_form_eV": 2.2}, {"between": "Al3 and Al5", "length_Å": 3.1, "direction": "along ⟨112⟩", "saddle_above_the_lowest_form_eV": 2.25}, {"between": "Al5 and Al5", "length_Å": 3.11, "direction": "along b", "saddle_above_the_lowest_form_eV": 2.36}, {"between": "Al2 and Al4", "length_Å": 3.12, "direction": "along ⟨112⟩", "saddle_above_the_lowest_form_eV": 2.46}, {"between": "Al4 and Al4", "length_Å": 3.12, "direction": "along b", "saddle_above_the_lowest_form_eV": 2.52}], "energy_above_the_lowest_form_eV": {"Al3": 0.0, "Al5": 0.13, "Al1": 0.13, "Al2": 0.19, "Al4": 0.22}, "neighbours_of_the_moving_ion": {"at_the_limiting_saddle": "1 N at 1.76 Å, 4 more N at 2.18 to 2.26 Å and 2 Al at 2.54 to 2.66 Å", "nearest_other_atom_there": "N at 2.86 Å", "nearest_N_there_had_they_not_moved": "1.58 Å", "nearest_N_when_it_is_on_its_lattice_site": "4 at 1.90 Å"}, "size_correction_in_the_barrier_eV": -0.12, "by_the_learned_potential_alone": {"barrier_eV": 2.14, "energies_along_the_limiting_hop_without_size_correction_eV": [0.0, 1.1, 2.03, 2.26, 2.04, 1.11, 0.04], "limiting_hop_bows_by_Å": 0.6}}, "ground_state": {"method": "r²SCAN", "program": "dft", "energy_above_hull_meV_per_atom": 3, "magnetic_order": "none"}, "notes_on_the_results": {"notes": ["As the potential relaxes it, without DFT, the vacancy is lowest at Al3. It is 0.05 eV higher at Al5, 0.08 eV higher at Al1, 0.09 eV higher at Al2 and 0.10 eV higher at Al4.", "On the potential's vacancy and saddle, r²SCAN found forces of 0.69 eV/Å (rms). Relaxing them in r²SCAN moved atoms by up to 0.06 Å. That took 2 steps for the vacancy and 3 steps for the saddle.", "By the potential alone, on structures that it relaxed and with its size corrections, joining hops into one network in the (2 0 −1) plane takes 0.05 eV more than its own easiest path.", "Joining hops into one network in all three directions takes 2.48 eV, by a calculation that rests partly on structures which only the potential relaxed.", "In the supercell the potential has 2.26 eV for the saddle that limits its own easiest path, and on the same structures, with no atom moved, a second potential, PET-OMat, has 2.08 eV.", "The search follows a limited number of forms and hops, and can miss a lower path. Of 31 candidate hops, 21 were followed to a saddle."]}, "run_times": {"this_property": ["The learned potential PET-MAD, relaxations and nudged elastic bands for a vacancy's hops (63 atoms, at least 21 paths, minima and saddles relaxed again with 319 atoms): 22 min on 16 vCPUs (AMD EPYC).", "The learned potential PET-MAD, finite-difference Hessian to precondition DFT's steps, 16 runs (63 atoms): 33 to 55 s each on 4 vCPUs, summing to 11 min.", "r²SCAN single point, 65 runs (63 atoms, 1 k-point, charged cell): 8 to 18 s each on 4 vCPUs, summing to 13 min.", "Together these used 7.3 vCPU-hours."]}}